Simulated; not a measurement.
{"material": "amorphous SiO₂/largely crystalline HfO₂ with an oxide layer of 75% Eu and 25% Pr", "family": "dipole layers between amorphous silica and largely crystalline hafnia", "design": {"dopant": "Eu", "codopant": "Pr", "share": 25}, "added_cations_1e14_per_cm2": {"Eu": 5.44, "Pr": 1.81}, "method": "Learned potentials made this structure. NEP89 quenched the two films, and PET-MAD relaxed them, and then, with every mass set to 25 u, melted the middle of the stack at 5000 K, held it at 3200 K for 4.5 ps, cooled it to 1400 K in 9 ps and then to 100 K, and relaxed it. r²SCAN in VASP at 420 eV (PAW, Γ point, dipole correction) then relaxed it for up to 12 steps, towards 0.12 eV/Å. Atoms tagged 0 stayed where the potentials put them, and those tagged 2 moved as one body. A threshold shift is the vacuum step of a blank, which is the same stack with a layer of HfO₂, less this stack's. The learned potential is poor for open 4f shells, so it melted Y in place of Eu, and only the DFT relaxation tells the two apart. There Eu is trivalent, with its 4f electrons held in the core, so their levels are left out of the gap. The learned potential is poor for open 4f shells, so it melted La in place of Pr, and only the DFT relaxation tells the two apart. There Pr is trivalent, with its 4f electrons held in the core, so their levels are left out of the gap. Our DFT code has no PAW file of Eu, Gd or Yb with 4f in the core, so VASP calculated these cells. The undoped ones are our DFT code's.", "check_against_measurements": "This method missed its check: for six elements, differences between mean shifts were 0.32 V off, where 0.25 was allowed and predicting no change gives 0.44. That supports a large change's direction, and not its size. The other quantities are unchecked. No measured shift was compared for Eu. No measured shift was compared for Pr.", "limits": "There is no silicon channel, gate metal or fixed charge, and the layer was put at the interface by hand. The potentials have no explicit long-range electrostatics. PET-MAD's energies favour large dipoles more than r²SCAN's do, so it probably exaggerates differences between layers. The slab's free faces can set its gap. The melt's height is fixed by an assumed volume for each oxide, which the added thickness mostly repeats.", "note": "This is one small glass. Its step scatters from glass to glass by 0.6 to 1.2 V, depending on the layer, so only the mean of many is a prediction. A state's shares are of its weight inside VASP's PAW spheres, and another division would give other shares.", "caution": "Some of these results are doubtful; see the notes after them.", "zero_of_the_shifts": "The blank only adds HfO₂ to HfO₂, which should shift nothing, yet its vacuum step lies 0.26 ± 0.05 V from that of the stack with no layer, for an unknown cause. So the zero of these shifts is unsure by about that much, and those from the blank were mostly more negative than the measured ones.", "threshold_shift_of_all_cells_V": {"mean": -0.383, "standard_error": 0.066, "cells": 128, "mean_from_the_stack_with_no_layer": -0.118}, "r2SCAN": {"vacuum_step_hafnia_less_silica_eV": 0.211, "slab_gap_eV": 2.761, "highest_filled_state_shares": {"O": 0.91, "Si": 0.0, "Hf": 0.09, "Eu": 0.0, "Pr": 0.0}, "lowest_empty_state_shares": {"O": 0.63, "Si": 0.3, "Hf": 0.0, "Eu": 0.07, "Pr": 0.0}, "threshold_shift_V": -1.179, "largest_force_left_eV_per_angstrom": 0.227, "dopants": {"Eu": {"effective_coordination_number": 5.14, "oxygen_bond_angstrom": 2.29, "share_of_its_oxygens_on_Si": 0.71, "share_of_its_oxygens_on_Hf": 0.35}, "Pr": {"effective_coordination_number": 5.11, "oxygen_bond_angstrom": 2.402, "share_of_its_oxygens_on_Si": 0.73, "share_of_its_oxygens_on_Hf": 0.27}}, "Si_O_Si_bridges": 36, "oxygens_on_one_Si": 23, "O_O_bonds": 0}, "structure_from_the_learned_potentials": {"cell_angstrom": [10.5, 10.5, 29.0], "elements": "O O O Si O O Si O O Si Si Si O O Si Si O Si O Si O Si Si Si O O Si O Si O O O Si Si O O Si O O Si O O Si O O O O O O O O O O Si O Si Si O O Si O O O O O O O O Si O O O O Hf Hf O O O O O O O O Hf Hf O O Hf O O O Hf O O O O Hf Hf O O O O Hf O Hf O O O Hf O Hf Hf O O O O O Hf Hf Hf O O O Hf Hf O O Hf O Hf O O O Hf O Hf O O O O Hf O Hf O Eu O O Eu Eu Eu Pr O O O Pr Eu O O O Eu O O O O", "tags": "01101111001111000100001000001101110101111011110100001100111001111000101021211221222121121211111111222211122221221211122112212211122222112112221111111111111111111111", "positions_angstrom": [[9.99, 1.163, 5.243], [5.49, 1.406, 10.198], [0.663, 0.057, 14.604], [6.334, 0.602, 7.033], [10.368, 8.442, 9.17], [8.247, 9.757, 13.028], [7.902, 2.634, 13.662], [4.382, 2.263, 14.027], [8.33, 4.993, 7.735], [7.31, 4.896, 9.0], [0.875, 3.182, 8.637], [3.79, 7.432, 9.218], [0.376, 6.193, 10.61], [0.537, 3.232, 10.129], [10.016, 8.405, 7.624], [2.273, 7.023, 6.853], [2.165, 5.665, 5.955], [7.818, 6.756, 11.415], [5.89, 4.426, 8.319], [10.462, 2.546, 6.032], [2.137, 4.033, 8.024], [7.879, 7.685, 5.81], [1.807, 0.17, 15.776], [8.198, 4.75, 6.119], [9.816, 9.944, 7.123], [5.176, 10.099, 6.481], [4.969, 8.501, 6.703], [7.59, 0.715, 6.014], [6.833, 9.318, 12.474], [7.298, 6.251, 9.926], [8.616, 7.689, 7.247], [2.912, 10.333, 11.984], [7.974, 2.583, 11.182], [10.459, 7.711, 10.585], [2.608, 6.528, 8.378], [7.816, 3.76, 10.082], [9.007, 10.452, 5.798], [3.358, 10.397, 15.418], [4.815, 5.64, 13.001], [6.746, 0.461, 9.941], [10.418, 7.506, 18.289], [3.49, 7.952, 6.258], [0.947, 6.006, 15.058], [0.883, 8.668, 11.59], [8.993, 7.881, 11.255], [6.569, 9.657, 10.894], [8.546, 9.016, 5.046], [6.83, 2.32, 12.377], [6.987, 0.029, 8.398], [0.841, 7.789, 6.902], [8.214, 6.169, 5.276], [1.482, 3.083, 5.671], [4.314, 6.42, 10.382], [5.994, 2.19, 19.178], [6.249, 7.796, 5.965], [5.566, 3.624, 6.92], [3.708, 6.13, 11.91], [0.024, 3.843, 18.309], [3.152, 7.629, 12.354], [2.477, 4.132, 6.439], [10.492, 2.224, 7.615], [8.09, 1.476, 14.763], [2.471, 6.57, 15.214], [2.965, 8.635, 9.93], [0.987, 4.648, 14.179], [5.664, 2.043, 7.233], [4.088, 3.887, 6.292], [4.992, 8.235, 8.292], [2.556, 8.885, 11.494], [6.736, 4.058, 5.872], [2.58, 4.973, 12.035], [9.41, 3.754, 5.689], [3.507, 0.434, 21.94], [8.996, 0.337, 19.761], [2.095, 5.691, 22.425], [0.343, 5.795, 16.56], [4.926, 9.118, 19.781], [8.715, 2.192, 23.905], [8.717, 9.188, 23.906], [2.436, 5.663, 20.243], [0.98, 0.442, 22.14], [6.231, 3.943, 22.14], [0.658, 9.192, 23.952], [6.442, 9.161, 18.333], [10.011, 0.441, 23.532], [10.157, 9.181, 20.132], [5.181, 7.37, 17.986], [2.096, 9.191, 22.425], [2.518, 3.959, 18.211], [8.716, 5.693, 23.907], [1.299, 1.577, 16.481], [8.935, 4.041, 19.7], [7.4, 3.894, 14.444], [9.979, 2.132, 19.955], [7.718, 5.759, 20.376], [4.838, 2.205, 20.348], [3.921, 7.288, 19.758], [6.212, 5.494, 17.652], [8.759, 7.436, 21.948], [3.466, 9.189, 23.898], [8.759, 0.436, 21.949], [0.657, 2.192, 23.953], [1.19, 9.176, 18.72], [1.541, 9.262, 16.651], [1.105, 5.573, 18.531], [6.232, 0.444, 22.14], [3.506, 3.938, 21.942], [0.978, 3.941, 22.137], [4.759, 7.441, 23.527], [7.878, 4.49, 18.101], [7.347, 9.192, 22.433], [2.094, 2.192, 22.425], [10.498, 0.361, 18.293], [5.905, 2.191, 23.953], [5.465, 3.43, 18.266], [5.619, 9.332, 16.477], [7.423, 2.22, 19.985], [4.758, 0.44, 23.525], [10.011, 3.94, 23.531], [1.142, 2.154, 18.588], [2.313, 2.24, 20.27], [0.98, 7.44, 22.139], [6.232, 7.443, 22.142], [3.746, 3.949, 19.8], [4.759, 3.941, 23.526], [5.906, 5.691, 23.954], [7.582, 9.214, 20.265], [9.221, 7.259, 16.546], [2.537, 7.411, 18.267], [7.346, 2.192, 22.432], [3.464, 2.189, 23.896], [3.466, 5.692, 23.897], [0.659, 5.69, 23.952], [10.011, 7.44, 23.531], [2.445, 9.132, 20.327], [8.959, 7.4, 19.895], [3.508, 7.437, 21.94], [7.974, 0.106, 17.958], [5.679, 10.068, 13.343], [8.756, 3.94, 21.949], [7.346, 5.692, 22.434], [5.905, 9.193, 23.953], [3.85, 0.343, 19.907], [10.29, 7.017, 14.502], [3.615, 8.163, 16.36], [7.86, 7.636, 18.18], [5.536, 0.765, 18.494], [9.443, 0.553, 16.264], [6.726, 5.827, 14.132], [0.34, 4.6, 12.012], [5.529, 0.838, 15.529], [7.554, 6.359, 16.047], [8.327, 5.588, 12.374], [10.207, 5.679, 19.982], [3.504, 4.294, 14.556], [10.082, 9.008, 13.595], [6.749, 7.623, 12.393], [4.96, 5.546, 19.604], [8.163, 1.211, 10.371], [4.61, 1.119, 12.171], [5.166, 5.251, 15.946], [9.102, 2.879, 12.414], [2.561, 0.383, 18.465], [9.11, 9.027, 15.732]]}, "structure_after_r2SCAN": {"cell_angstrom": [10.5, 10.5, 29.0], "elements": "O O O Si O O Si O O Si Si Si O O Si Si O Si O Si O Si Si Si O O Si O Si O O O Si Si O O Si O O Si O O Si O O O O O O O O O O Si O Si Si O O Si O O O O O O O O Si O O O O Hf Hf O O O O O O O O Hf Hf O O Hf O O O Hf O O O O Hf Hf O O O O Hf O Hf O O O Hf O Hf Hf O O O O O Hf Hf Hf O O O Hf Hf O O Hf O Hf O O O Hf O Hf O O O O Hf O Hf O Eu O O Eu Eu Eu Pr O O O Pr Eu O O O Eu O O O O", "tags": "01101111001111000100001000001101110101111011110100001100111001111000101021211221222121121211111111222211122221221211122112212211122222112112221111111111111111111111", "positions_angstrom": [[9.99, 1.163, 5.243], [5.382, 1.371, 10.168], [0.572, 0.262, 14.399], [6.334, 0.602, 7.033], [10.359, 8.48, 9.161], [8.124, 9.856, 12.854], [7.798, 2.677, 13.616], [4.31, 2.411, 14.033], [8.33, 4.993, 7.735], [7.31, 4.896, 9.0], [0.896, 3.152, 8.652], [3.793, 7.433, 9.206], [0.224, 6.098, 10.395], [0.593, 3.137, 10.153], [10.016, 8.405, 7.624], [2.273, 7.023, 6.853], [2.165, 5.665, 5.955], [7.793, 6.765, 11.371], [5.89, 4.426, 8.319], [10.462, 2.546, 6.032], [2.137, 4.033, 8.024], [7.879, 7.685, 5.81], [1.68, 0.349, 15.608], [8.198, 4.75, 6.119], [9.816, 9.944, 7.123], [5.176, 10.099, 6.481], [4.969, 8.501, 6.703], [7.59, 0.715, 6.014], [6.705, 9.328, 12.404], [7.259, 6.262, 9.888], [8.616, 7.689, 7.247], [2.719, 10.354, 11.926], [7.874, 2.582, 11.16], [10.423, 7.636, 10.514], [2.608, 6.528, 8.378], [7.839, 3.74, 10.033], [9.007, 10.452, 5.798], [3.238, 10.571, 15.281], [4.76, 5.611, 12.943], [6.634, 0.419, 9.933], [10.328, 7.662, 18.133], [3.49, 7.952, 6.258], [0.805, 6.089, 14.93], [0.897, 8.496, 11.531], [8.978, 7.878, 11.218], [6.434, 9.566, 10.802], [8.546, 9.016, 5.046], [6.687, 2.543, 12.334], [6.987, 0.029, 8.398], [0.841, 7.789, 6.902], [8.214, 6.169, 5.276], [1.482, 3.083, 5.671], [4.301, 6.406, 10.353], [5.84, 2.33, 19.018], [6.249, 7.796, 5.965], [5.566, 3.624, 6.92], [3.671, 6.155, 11.874], [-0.101, 4.02, 18.174], [3.235, 7.692, 12.312], [2.477, 4.132, 6.439], [10.492, 2.224, 7.615], [7.709, 1.452, 14.66], [2.321, 6.679, 15.045], [2.971, 8.654, 9.886], [0.892, 4.67, 14.157], [5.664, 2.043, 7.233], [4.088, 3.887, 6.292], [4.992, 8.235, 8.292], [2.526, 8.873, 11.443], [6.736, 4.058, 5.872], [2.474, 5.081, 12.016], [9.41, 3.754, 5.689], [3.363, 0.605, 21.74], [8.854, 0.497, 19.596], [1.95, 5.862, 22.224], [0.208, 5.95, 16.437], [4.766, 9.277, 19.587], [8.571, 2.363, 23.704], [8.573, 9.359, 23.705], [2.299, 5.823, 20.059], [0.835, 0.612, 21.939], [6.086, 4.113, 21.94], [0.513, 9.363, 23.751], [6.321, 9.289, 18.199], [9.867, 0.611, 23.331], [10.017, 9.346, 19.949], [5.128, 7.487, 17.884], [1.951, 9.362, 22.225], [2.376, 4.119, 18.033], [8.572, 5.863, 23.706], [1.15, 1.741, 16.33], [8.82, 4.201, 19.542], [7.699, 3.978, 14.47], [9.827, 2.294, 19.767], [7.566, 5.95, 20.159], [4.683, 2.344, 20.179], [3.8, 7.436, 19.588], [6.066, 5.574, 17.575], [8.614, 7.606, 21.747], [3.321, 9.359, 23.698], [8.615, 0.607, 21.748], [0.512, 2.363, 23.752], [1.048, 9.345, 18.546], [1.368, 9.44, 16.465], [0.97, 5.734, 18.393], [6.087, 0.614, 21.939], [3.361, 4.109, 21.741], [0.833, 4.112, 21.936], [4.614, 7.612, 23.326], [7.724, 4.556, 17.969], [7.203, 9.363, 22.232], [1.949, 2.363, 22.224], [10.363, 0.523, 18.155], [5.76, 2.362, 23.753], [5.301, 3.561, 18.099], [5.522, 9.438, 16.334], [7.264, 2.35, 19.826], [4.614, 0.611, 23.325], [9.867, 4.111, 23.33], [0.989, 2.322, 18.415], [2.166, 2.399, 20.077], [0.836, 7.611, 21.938], [6.088, 7.613, 21.941], [3.586, 4.084, 19.627], [4.614, 4.111, 23.325], [5.761, 5.861, 23.753], [7.431, 9.393, 20.094], [9.102, 7.397, 16.425], [2.436, 7.593, 18.104], [7.201, 2.363, 22.231], [3.319, 2.36, 23.695], [3.321, 5.863, 23.696], [0.514, 5.861, 23.751], [9.866, 7.611, 23.33], [2.296, 9.315, 20.143], [8.853, 7.565, 19.725], [3.363, 7.607, 21.74], [7.821, 0.273, 17.801], [5.541, 10.08, 13.251], [8.612, 4.11, 21.748], [7.202, 5.862, 22.233], [5.761, 9.364, 23.752], [3.692, 0.494, 19.722], [10.14, 7.047, 14.303], [3.506, 8.303, 16.171], [7.817, 7.891, 18.015], [5.384, 0.922, 18.288], [9.3, 0.701, 16.109], [6.701, 5.81, 14.101], [0.172, 4.598, 11.994], [5.413, 1.021, 15.578], [7.431, 6.474, 16.025], [8.316, 5.55, 12.259], [10.065, 5.853, 19.812], [3.362, 4.422, 14.478], [10.008, 9.118, 13.432], [6.729, 7.617, 12.359], [4.801, 5.667, 19.448], [8.02, 1.171, 10.423], [4.417, 1.195, 12.185], [5.069, 5.303, 15.858], [9.024, 2.767, 12.382], [2.422, 0.537, 18.273], [9.025, 9.127, 15.551]]}, "notes_on_the_results": {"known_limit": "Where our DFT code holds a lanthanide's 4f shell in the core, it uses pslibrary's PAW files with an added f projector. That projector was set by agreement with VASP, so a repeat in VASP isn't wholly independent. "}, "run_times": ["melt and quench of 2 cells with the learned potential PET-MAD, 64 runs (164 atoms): 2,054 to 5,279 s each on 4 vCPUs (AMD EPYC, Intel Xeon).", "r²SCAN relaxation in VASP, 128 runs (164 atoms): 1,186 to 5,922 s each on 16 vCPUs (AMD EPYC, Intel Xeon).", "HSE06 single point in VASP, 4 runs (164 atoms): 1,214 to 2,394 s each on 16 vCPUs (AMD EPYC)."]}